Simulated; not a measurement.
{"material": "amorphous SiO₂/largely crystalline HfO₂ with an oxide layer of 75% Ti and 25% Pm", "family": "dipole layers between amorphous silica and largely crystalline hafnia", "design": {"dopant": "Ti", "codopant": "Pm", "share": 25}, "added_cations_1e14_per_cm2": {"Pm": 1.81, "Ti": 5.44}, "method": "Learned potentials made this structure. NEP89 quenched the two films, and PET-MAD relaxed them, and then, with every mass set to 25 u, melted the middle of the stack at 5000 K, held it at 3200 K for 4.5 ps, cooled it to 1400 K in 9 ps and then to 100 K, and relaxed it. r²SCAN in our DFT code at 500 eV (PAW, Γ point, dipole correction) then relaxed it for up to 12 steps, towards 0.12 eV/Å. Atoms tagged 0 stayed where the potentials put them, and those tagged 2 moved as one body. The undoped stacks' and crystalline oxides' values were calculated beforehand in our DFT code, with the same PAW files. A threshold shift is the vacuum step of a blank, which is the same stack with a layer of HfO₂, less this stack's. The learned potential is poor for open 4f shells, so it melted La in place of Pm, and only the DFT relaxation tells the two apart. There Pm is trivalent, with its 4f electrons held in the core, so their levels are left out of the gap.", "check_against_measurements": "This method missed its check: for six elements, differences between mean shifts were 0.32 V off, where 0.25 was allowed and predicting no change gives 0.44. That supports a large change's direction, and not its size. The other quantities are unchecked. No measured shift was compared for Pm. Measured with Ti alone, in other stacks: about +0.25 V for 1 nm of its oxide (Maeng et al., Applied Physics Letters 96, 082905, 2010).", "limits": "There is no silicon channel, gate metal or fixed charge, and the layer was put at the interface by hand. The potentials have no explicit long-range electrostatics. PET-MAD's energies favour large dipoles more than r²SCAN's do, so it probably exaggerates differences between layers. The slab's free faces can set its gap. The melt's height is fixed by an assumed volume for each oxide, which the added thickness mostly repeats.", "note": "This is one small glass. Its step scatters from glass to glass by 0.6 to 1.2 V, depending on the layer, so only the mean of many is a prediction. A state's shares are as our DFT code divides it among the atoms, and another division would give other shares.", "caution": "Some of these results are doubtful; see the notes after them.", "zero_of_the_shifts": "The blank only adds HfO₂ to HfO₂, which should shift nothing, yet its vacuum step lies 0.26 ± 0.05 V from that of the stack with no layer, for an unknown cause. So the zero of these shifts is unsure by about that much, and those from the blank were mostly more negative than the measured ones. This layer's mean shift is negative from the blank and positive from the stack with no layer, so the calculation doesn't show which way it moves a threshold.", "threshold_shift_of_all_cells_V": {"mean": -0.133, "standard_error": 0.073, "cells": 127, "mean_from_the_stack_with_no_layer": 0.135}, "r2SCAN": {"vacuum_step_hafnia_less_silica_eV": -0.767, "slab_gap_eV": 3.108, "highest_filled_state_shares": {"O": 0.95, "Si": 0.0, "Hf": 0.05, "Ti": 0.0, "Pm": 0.0}, "lowest_empty_state_shares": {"O": 0.19, "Si": 0.0, "Hf": 0.03, "Ti": 0.78, "Pm": 0.0}, "threshold_shift_V": -0.856, "largest_force_left_eV_per_angstrom": 0.347, "dopants": {"Pm": {"effective_coordination_number": 5.22, "oxygen_bond_angstrom": 2.35, "share_of_its_oxygens_on_Si": 0.8, "share_of_its_oxygens_on_Hf": 0.1}, "Ti": {"effective_coordination_number": 4.12, "oxygen_bond_angstrom": 1.857, "share_of_its_oxygens_on_Si": 0.32, "share_of_its_oxygens_on_Hf": 0.59}}, "Si_O_Si_bridges": 40, "oxygens_on_one_Si": 16, "O_O_bonds": 0}, "structure_from_the_learned_potentials": {"cell_angstrom": [10.5, 10.5, 29.0], "elements": "O Si O Si O O O Si Si Si Si O O O O O O O Si O O O O O O O O Si Si O O O Si Si Si Si O O O O O Si O Si Si O O Si O O O Si Si Si O O Si O O O O O O O O O O Si Si O O Si O O O O Hf O Hf O Hf O O O O O O O Hf O O O O Hf O Hf Hf Hf Hf Hf O O O O O O O O Hf Hf O O O O O O O O Hf Hf O O Hf O Hf O O Hf O Hf O Hf O O Hf O Hf O Hf Hf O Hf O O O O Ti O O Pm Ti Ti O Ti O O O Ti O O O O O O Pm O Ti", "tags": "11100011011101111000110011011101001011001111000111100000000100000100000112211211111112122112122122112222121111211122211212222222211211212212112211111111111111111111111", "positions_angstrom": [[5.67, 4.22, 11.634], [2.926, 0.899, 12.099], [3.589, 4.501, 14.815], [8.991, 2.382, 6.416], [5.299, 9.043, 7.315], [9.316, 6.219, 5.33], [0.193, 2.287, 10.562], [6.913, 3.811, 10.669], [4.609, 7.704, 7.898], [6.974, 7.634, 12.543], [5.524, 10.09, 13.374], [8.517, 1.02, 10.151], [9.418, 9.768, 7.677], [8.271, 3.253, 11.41], [7.161, 5.171, 9.791], [7.241, 7.396, 14.109], [4.179, 5.252, 9.754], [3.86, 3.095, 8.203], [1.38, 1.75, 6.775], [6.755, 5.609, 5.322], [1.919, 10.135, 11.99], [4.274, 7.872, 9.456], [10.026, 8.776, 5.329], [5.055, 3.831, 6.064], [4.19, 8.125, 18.188], [6.444, 2.604, 9.718], [8.08, 2.36, 7.77], [4.814, 5.588, 11.251], [9.962, 5.459, 14.394], [0.604, 6.7, 11.857], [10.437, 7.407, 7.528], [6.518, 9.2, 12.415], [5.292, 5.45, 5.996], [2.692, 6.386, 6.347], [1.611, 2.337, 9.79], [8.342, 5.941, 8.956], [4.45, 0.379, 12.401], [9.565, 5.663, 10.04], [0.071, 2.704, 6.688], [8.96, 0.892, 5.711], [1.908, 3.92, 9.651], [9.268, 1.948, 11.263], [8.505, 7.384, 11.827], [9.588, 6.131, 11.592], [9.948, 10.167, 6.179], [8.339, 5.241, 7.515], [8.464, 3.611, 5.497], [7.458, 1.545, 9.028], [9.574, 1.18, 12.672], [9.401, 5.139, 12.871], [4.742, 9.194, 14.463], [4.161, 2.634, 6.681], [5.199, 0.071, 7.83], [8.218, 5.172, 5.896], [0.951, 0.298, 6.177], [2.693, 2.35, 6.009], [10.4, 7.28, 5.897], [2.547, 5.174, 7.44], [3.906, 0.121, 8.808], [10.492, 8.732, 9.834], [8.208, 7.57, 8.796], [5.4, 6.366, 7.363], [3.919, 6.022, 5.313], [6.625, 0.3, 8.538], [1.715, 1.569, 8.338], [2.752, 1.561, 10.625], [4.995, 1.237, 6.704], [9.597, 8.398, 8.527], [3.162, 4.442, 8.768], [3.12, 7.67, 7.241], [1.366, 6.71, 5.495], [8.482, 4.683, 16.841], [4.164, 4.537, 17.408], [1.706, 9.744, 23.683], [1.707, 6.246, 23.687], [0.746, 5.98, 17.248], [4.072, 4.416, 19.521], [1.704, 2.744, 23.684], [5.922, 1.093, 18.924], [0.064, 6.176, 20.036], [3.096, 7.733, 19.787], [2.543, 5.735, 19.441], [2.673, 2.145, 13.092], [5.168, 6.403, 19.931], [3.812, 0.884, 18.316], [4.111, 4.496, 21.674], [9.333, 4.21, 18.108], [9.36, 4.502, 21.672], [2.857, 7.995, 23.259], [2.433, 9.384, 16.433], [10.265, 9.738, 20.084], [9.364, 7.994, 21.674], [5.312, 6.409, 15.743], [2.853, 0.994, 23.256], [6.632, 0.997, 21.87], [8.233, 7.941, 15.806], [0.271, 9.744, 22.154], [5.522, 6.246, 22.158], [4.35, 8.195, 16.129], [9.851, 7.897, 19.37], [9.357, 1.001, 21.671], [1.386, 4.496, 21.869], [9.397, 9.748, 23.622], [9.395, 2.749, 23.623], [6.463, 8.517, 16.94], [9.399, 6.246, 23.629], [5.427, 2.768, 19.93], [8.541, 1.798, 15.648], [2.181, 0.818, 16.764], [0.673, 4.447, 18.996], [6.636, 4.497, 21.868], [8.1, 6.25, 16.785], [2.631, 3.11, 19.808], [9.872, 7.044, 14.72], [4.107, 0.996, 21.673], [6.958, 6.246, 23.686], [4.148, 9.747, 23.631], [2.743, 6.924, 16.092], [2.214, 4.937, 16.299], [8.102, 0.996, 23.255], [9.837, 8.399, 17.217], [4.148, 6.244, 23.627], [8.107, 7.995, 23.258], [1.391, 7.995, 21.868], [2.853, 4.494, 23.258], [6.955, 2.748, 23.685], [6.638, 7.994, 21.869], [5.518, 2.747, 22.157], [6.957, 9.745, 23.684], [9.722, 1.07, 19.524], [3.52, 1.859, 15.673], [5.519, 9.745, 22.158], [0.052, 2.782, 20.075], [5.791, 9.762, 19.888], [0.268, 2.746, 22.154], [2.681, 9.623, 20.275], [8.105, 4.496, 23.257], [1.382, 0.995, 21.867], [2.647, 1.026, 19.875], [0.27, 6.247, 22.158], [7.917, 1.081, 18.912], [6.163, 8.023, 18.93], [4.113, 8.002, 21.676], [4.145, 2.746, 23.626], [6.03, 1.235, 16.959], [9.294, 4.429, 15.419], [9.641, 0.884, 14.597], [7.001, 3.932, 16.667], [9.192, 9.636, 14.651], [0.036, 8.96, 12.648], [5.352, 4.704, 15.99], [1.146, 7.825, 16.908], [1.53, 3.481, 17.386], [6.74, 1.922, 15.53], [7.975, 7.541, 19.254], [0.746, 0.991, 15.357], [5.711, 3.256, 14.617], [3.905, 2.802, 14.274], [1.076, 0.879, 18.483], [1.104, 5.147, 14.389], [5.879, 6.755, 11.716], [6.399, 0.707, 14.171], [3.508, 5.786, 12.182], [2.018, 7.909, 13.6], [2.487, 9.26, 9.638], [1.415, 8.062, 18.636], [2.028, 6.308, 13.092]]}, "structure_after_r2SCAN": {"cell_angstrom": [10.5, 10.5, 29.0], "elements": "O Si O Si O O O Si Si Si Si O O O O O O O Si O O O O O O O O Si Si O O O Si Si Si Si O O O O O Si O Si Si O O Si O O O Si Si Si O O Si O O O O O O O O O O Si Si O O Si O O O O Hf O Hf O Hf O O O O O O O Hf O O O O Hf O Hf Hf Hf Hf Hf O O O O O O O O Hf Hf O O O O O O O O Hf Hf O O Hf O Hf O O Hf O Hf O Hf O O Hf O Hf O Hf Hf O Hf O O O O Ti O O Pm Ti Ti O Ti O O O Ti O O O O O O Pm O Ti", "tags": "11100011011101111000110011011101001011001111000111100000000100000100000112211211111112122112122122112222121111211122211212222222211211212212112211111111111111111111111", "positions_angstrom": [[5.646, 4.276, 11.645], [2.932, 0.88, 11.826], [3.494, 4.108, 14.428], [8.991, 2.382, 6.416], [5.299, 9.043, 7.315], [9.316, 6.219, 5.33], [0.224, 2.267, 10.559], [6.9, 3.803, 10.709], [4.609, 7.704, 7.898], [6.973, 7.694, 12.248], [5.581, 10.112, 13.186], [8.549, 1.01, 10.05], [9.418, 9.768, 7.677], [8.244, 3.167, 11.431], [7.223, 5.129, 9.811], [7.148, 7.328, 13.795], [4.134, 5.241, 9.779], [3.86, 3.095, 8.203], [1.38, 1.75, 6.775], [6.755, 5.609, 5.322], [2.086, 10.082, 11.387], [4.228, 7.855, 9.435], [10.026, 8.776, 5.329], [5.055, 3.831, 6.064], [3.94, 7.757, 17.691], [6.426, 2.606, 9.736], [8.08, 2.36, 7.77], [4.771, 5.644, 11.25], [9.9, 5.322, 14.141], [0.584, 6.788, 11.874], [10.437, 7.407, 7.528], [6.437, 9.236, 12.109], [5.292, 5.45, 5.996], [2.692, 6.386, 6.347], [1.619, 2.408, 9.758], [8.342, 5.941, 8.956], [4.48, 0.656, 12.443], [9.638, 5.722, 9.942], [0.071, 2.704, 6.688], [8.96, 0.892, 5.711], [1.814, 3.99, 9.54], [9.271, 1.907, 11.19], [8.537, 7.529, 11.616], [9.614, 6.246, 11.478], [9.948, 10.167, 6.179], [8.339, 5.241, 7.515], [8.464, 3.611, 5.497], [7.434, 1.562, 9.014], [9.547, 0.976, 12.501], [9.221, 5.218, 12.658], [4.727, 9.177, 14.188], [4.161, 2.634, 6.681], [5.199, 0.071, 7.83], [8.218, 5.172, 5.896], [0.951, 0.298, 6.177], [2.693, 2.35, 6.009], [10.4, 7.28, 5.897], [2.547, 5.174, 7.44], [3.906, 0.121, 8.808], [10.505, 8.749, 9.814], [8.208, 7.57, 8.796], [5.4, 6.366, 7.363], [3.919, 6.022, 5.313], [6.625, 0.3, 8.538], [1.715, 1.569, 8.338], [2.916, 1.895, 10.576], [4.995, 1.237, 6.704], [9.597, 8.398, 8.527], [3.162, 4.442, 8.768], [3.12, 7.67, 7.241], [1.366, 6.71, 5.495], [8.319, 4.494, 16.47], [3.973, 4.375, 16.983], [1.392, 9.517, 23.231], [1.394, 6.019, 23.235], [0.741, 5.788, 16.823], [3.853, 4.23, 19.09], [1.391, 2.517, 23.232], [5.593, 0.841, 18.574], [-0.19, 5.955, 19.59], [2.776, 7.562, 19.297], [2.305, 5.535, 19.071], [2.323, 1.784, 13.007], [4.971, 6.116, 19.5], [3.536, 0.605, 17.971], [3.798, 4.27, 21.222], [9.177, 4.054, 17.735], [9.047, 4.275, 21.22], [2.543, 7.768, 22.807], [2.281, 9.044, 16.029], [9.988, 9.544, 19.638], [9.051, 7.767, 21.222], [5.124, 6.157, 15.219], [2.54, 0.768, 22.804], [6.318, 0.77, 21.418], [8.048, 7.788, 15.506], [-0.043, 9.517, 21.702], [5.208, 6.019, 21.706], [4.202, 7.952, 15.658], [9.633, 7.694, 18.952], [9.044, 0.774, 21.219], [1.072, 4.27, 21.417], [9.084, 9.521, 23.17], [9.082, 2.522, 23.171], [6.21, 8.284, 16.539], [9.085, 6.019, 23.177], [5.138, 2.565, 19.496], [8.506, 1.51, 15.67], [1.97, 0.472, 16.365], [0.53, 4.204, 18.624], [6.322, 4.271, 21.416], [7.886, 6.043, 16.387], [2.357, 2.93, 19.317], [9.918, 6.868, 14.672], [3.794, 0.769, 21.221], [6.645, 6.019, 23.234], [3.835, 9.52, 23.179], [2.536, 6.666, 15.208], [2.076, 4.624, 15.836], [7.789, 0.77, 22.803], [9.628, 8.258, 16.853], [3.835, 6.017, 23.175], [7.794, 7.768, 22.806], [1.077, 7.769, 21.416], [2.54, 4.267, 22.806], [6.641, 2.521, 23.233], [6.325, 7.768, 21.417], [5.204, 2.52, 21.705], [6.643, 9.518, 23.232], [9.422, 0.849, 19.046], [3.371, 1.592, 15.447], [5.205, 9.518, 21.706], [-0.184, 2.517, 19.628], [5.462, 9.478, 19.468], [-0.045, 2.52, 21.702], [2.339, 9.417, 19.857], [7.792, 4.27, 22.805], [1.069, 0.768, 21.415], [2.29, 0.829, 19.451], [-0.043, 6.02, 21.706], [7.582, 0.816, 18.569], [5.902, 7.745, 18.531], [3.8, 7.775, 21.224], [3.831, 2.519, 23.174], [5.773, 1.019, 16.62], [9.155, 4.238, 15.066], [9.395, 0.615, 14.394], [6.858, 3.7, 16.311], [9.06, 9.366, 14.266], [0.083, 9.097, 12.224], [5.169, 4.453, 15.54], [0.85, 7.585, 16.364], [1.278, 3.266, 16.931], [6.72, 1.792, 15.393], [7.751, 7.394, 18.742], [0.569, 0.61, 14.98], [5.606, 2.933, 14.327], [3.794, 2.365, 13.969], [0.8, 0.64, 18.006], [0.993, 4.946, 14.013], [5.901, 6.8, 11.439], [6.634, 0.554, 13.976], [3.521, 6.019, 12.222], [1.904, 8.288, 13.333], [2.428, 9.152, 9.314], [1.148, 7.864, 18.143], [2.071, 6.581, 13.23]]}, "notes_on_the_results": {"known_limit": "Where our DFT code holds a lanthanide's 4f shell in the core, it uses pslibrary's PAW files with an added f projector. That projector was set by agreement with VASP, so a repeat in VASP isn't wholly independent. "}, "run_times": ["melt and quench of 2 cells with the learned potential PET-MAD, 64 runs (167 atoms): 2,032 to 8,424 s each on 4 vCPUs (AMD EPYC, Intel Xeon).", "r²SCAN relaxation in our DFT code, 128 runs (167 atoms): 123 to 1,285 s each on 16 vCPUs (AMD EPYC, Intel Xeon).", "HSE06 single point in our DFT code, 4 runs (167 atoms): 502 to 1,219 s each on 16 vCPUs (AMD EPYC, Intel Xeon)."]}